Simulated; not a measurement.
{"formula": "BaGe(AsO4)2", "space_group": "C2/m", "property": "band gap", "method": {"name": "HSE06, without phonons or spin–orbit coupling, but for the values that name the coupling", "program": "dft"}, "notes": ["Coordinates of k are in the reciprocal axes of the conventional cell."], "values": {"band_gap_eV": 5.09, "gap_type": "indirect", "valence_top_at": "zone-boundary point k = (1, 0, 0)", "conduction_bottom_at": "Γ", "least_direct_gap_eV": 5.17, "least_direct_gap_at": "Γ", "band_gap_with_spin_orbit_eV": 5.09}, "structure": {"cell": {"a": 8.107, "b": 5.324, "c": 7.814, "beta": 94.98}, "sites": [["Ba", "2a", 0, 0, 0], ["Ge", "2c", 0, 0, 0.5], ["As", "4i", 0.3712, 0, 0.6936], ["O", "4i", 0.2284, 0, 0.5246], ["O", "4i", 0.3149, 0, 0.8929], ["O", "8j", 0.0047, 0.2426, 0.3223]], "relaxed_in": "r²SCAN", "starting_structure": "a calculated one from the Materials Project"}, "ground_state": {"method": "r²SCAN", "program": "dft", "energy_above_hull_meV_per_atom": 0, "band_gap_eV": 3.86, "magnetic_order": "none"}, "notes_on_the_results": {"notes": ["Spin–orbit coupling doesn't change the gap in r²SCAN on this structure, and so is taken not to change HSE06's."], "on_the_method": {"known_error": "In our tests on crystals other than halides to which it gave 4 to 6 eV, HSE06 missed 14 measured band gaps by 0.4 eV on average, nearly always too narrow, and 28 edges of absorption by as much, either way."}}, "run_times": {"this_property": ["HSE06 single point with band energies (12 atoms, 30 k-points, bands at 4 k-points): 20 s on 16 vCPUs (Intel Xeon).", "r²SCAN+SOC single point with band energies (12 atoms, 63 k-points, with a search for the band edges over many further k-points): 15 s on 16 vCPUs (AMD EPYC).", "Together these used 9.3 vCPU-minutes.", "Of these, the runs added for a study of the band edges with spin–orbit coupling (methods run: r²SCAN+SOC) used 4.0 vCPU-minutes.", "A calculation may also rest on runs that weren't added for it."]}}